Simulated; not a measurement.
{"formula": "Rb2CuTaSe4", "space_group": "Fddd", "property": "Raman spectrum", "method": {"name": "harmonic modes at Γ, from force constants by displacements in r²SCAN+rVV10, and Born charges and Raman tensors by perturbation theory in r²SCAN, with Placzek's formula for a powder's areas at 532 nm and 300 K, off resonance", "program": "The DFT code, with our own scripts for the modes, their symmetries and their areas", "known_error": "In our tests on 40 insulators, half of 110 measured Raman lines were met within 1.4%, and nine in ten within 7%; the line of largest area was the one that is measured strongest in 8 of 10 crystals (whose spectra we took from memory), and no efficiency was set against a measured one."}, "notes": ["Strongest means of largest area. Widths aren't calculated, and a narrow line may stand taller.", "Only a few kinds of bond are examined in naming a mode's motion, so it may also stretch others.", "The values leave out spin–orbit coupling.", "The remaining notes are on the crystal's structure and ground state.", "r²SCAN+rVV10 puts Cu's and Ag's filled d levels too high, so such a compound's gap is typically 0.6 to 1.1 eV too narrow, and can close."], "caution": "Some of these results are doubtful; see the notes after them.", "structure": {"origin_choice": 2, "cell": {"a": 5.737, "b": 13.816, "c": 24.436}, "sites": [["Rb", "16g", 0.125, 0.125, 0.4457], ["Cu", "8a", 0.125, 0.125, 0.125], ["Ta", "8b", 0.125, 0.125, 0.625], ["Se", "32h", 0.1198, 0.2747, 0.9314]], "relaxed_in": "r²SCAN+rVV10", "starting_structure": "a measured one from the Crystallography Open Database"}, "values": {"lines_allowed_by_symmetry": 24, "strongest_line_cm-1": 261, "strongest_line_percent_of_area": 41, "strongest_line_efficiency_1e-9_per_cm_per_sr": 940, "total_efficiency_1e-9_per_cm_per_sr": 2300, "lines": [{"frequency_cm-1": 22, "symmetry": "B3g", "area_percent_of_strongest": null, "kinetic_energy_and_motion": "Se 44%, Ta 25%, Rb 22%"}, {"frequency_cm-1": 22, "symmetry": "B2g", "area_percent_of_strongest": null, "kinetic_energy_and_motion": "Se 48%, Ta 27%"}, {"frequency_cm-1": 41, "symmetry": "B3g", "area_percent_of_strongest": null, "kinetic_energy_and_motion": "Se 80%, Rb 16%"}, {"frequency_cm-1": 48, "symmetry": "B1g", "area_percent_of_strongest": null, "kinetic_energy_and_motion": "Se 49%, Ta 26%, Cu 22%"}, {"frequency_cm-1": 62, "symmetry": "B2g", "area_percent_of_strongest": "<1", "kinetic_energy_and_motion": "Rb 93%"}, {"frequency_cm-1": 66, "symmetry": "B1g", "area_percent_of_strongest": "<1", "kinetic_energy_and_motion": "Rb 95%"}, {"frequency_cm-1": 67, "symmetry": "B3g", "area_percent_of_strongest": 4, "kinetic_energy_and_motion": "Rb 76%, Se 22%"}, {"frequency_cm-1": 67, "symmetry": "Ag", "area_percent_of_strongest": "<1", "kinetic_energy_and_motion": "Rb 91%"}, {"frequency_cm-1": 77, "symmetry": "B2g", "area_percent_of_strongest": "<1", "kinetic_energy_and_motion": "Se 46%, Rb 36%"}, {"frequency_cm-1": 77, "symmetry": "B1g", "area_percent_of_strongest": 3, "kinetic_energy_and_motion": "Se 65%, Cu 22%"}, {"frequency_cm-1": 81, "symmetry": "B3g", "area_percent_of_strongest": "<1", "kinetic_energy_and_motion": "Rb 86%"}, {"frequency_cm-1": 85, "symmetry": "B2g", "area_percent_of_strongest": 2, "kinetic_energy_and_motion": "Rb 55%, Cu 23%, Se 22%"}, {"frequency_cm-1": 101, "symmetry": "B1g", "area_percent_of_strongest": 10, "kinetic_energy_and_motion": "Se 71%, Ta 26%"}, {"frequency_cm-1": 106, "symmetry": "Ag", "area_percent_of_strongest": 60, "kinetic_energy_and_motion": "Se 91%"}, {"frequency_cm-1": 108, "symmetry": "B2g", "area_percent_of_strongest": 9, "kinetic_energy_and_motion": "Se 70%, Ta 26%"}, {"frequency_cm-1": 137, "symmetry": "B3g", "area_percent_of_strongest": 12, "kinetic_energy_and_motion": "Se 48%, Cu 30%, Ta 22%"}, {"frequency_cm-1": 159, "symmetry": "Ag", "area_percent_of_strongest": 32, "kinetic_energy_and_motion": "Se 100%"}, {"frequency_cm-1": 162, "symmetry": "B1g", "area_percent_of_strongest": "<1", "kinetic_energy_and_motion": "Se 50%, Cu 49%; stretches Cu–Se"}, {"frequency_cm-1": 163, "symmetry": "B2g", "area_percent_of_strongest": "<1", "kinetic_energy_and_motion": "Cu 51%, Se 47%; stretches Cu–Se"}, {"frequency_cm-1": 176, "symmetry": "B3g", "area_percent_of_strongest": "<1", "kinetic_energy_and_motion": "Cu 53%, Se 42%; stretches Cu–Se"}, {"frequency_cm-1": 261, "symmetry": "Ag", "area_percent_of_strongest": 100, "kinetic_energy_and_motion": "Se 100%; stretches Ta–Se"}, {"frequency_cm-1": 285, "symmetry": "B3g", "area_percent_of_strongest": 5, "kinetic_energy_and_motion": "Se 58%, Ta 39%; stretches Ta–Se"}, {"frequency_cm-1": 288, "symmetry": "B2g", "area_percent_of_strongest": 3, "kinetic_energy_and_motion": "Se 61%, Ta 37%; stretches Ta–Se"}, {"frequency_cm-1": 293, "symmetry": "B1g", "area_percent_of_strongest": 4, "kinetic_energy_and_motion": "Se 63%, Ta 35%; stretches Ta–Se"}], "optical_modes_by_where_symmetry_allows_them": {"Raman": "4Ag + 6B1g + 7B2g + 7B3g", "infrared": "5B1u + 6B2u + 6B3u", "neither Raman nor infrared": "4Au"}, "mean_electronic_permittivity": 4.5}, "ground_state": {"method": "r²SCAN+rVV10", "program": "dft", "energy_above_hull_meV_per_atom": 0, "magnetic_order": "none"}, "notes_on_the_results": {"notes": ["Its lines under 50 cm⁻¹ aren't counted among the strongest, in the shares or in the efficiencies. They lie close to the laser's own line, and their areas go nearly as the inverse square of an unsure frequency. As calculated, and in percent of the strongest line above 50 cm⁻¹, those areas are 28 at 22, 9 at 22, under 1 at 41 and 7 at 48 cm⁻¹.", "In the vibration at 261 cm⁻¹, with the largest move of an atom taken as 0.1 Å, the first-order changes of length include +0.10 Å for Ta–Se (2.41 Å long), +0.04 Å for Cu–Se (2.44 Å long) and −0.08 to +0.02 Å for Rb–Se (3.53 to 3.73 Å long, and changing most at 3.58).", "With a least direct gap of only 2.38 eV in r²SCAN+rVV10, the Raman strengths are rough, and in our test a gap of 1.2 eV gave ZnO the wrong strongest line. They grow fast as a gap narrows, so any error in the gap shows in them, and a laser of 2.33 eV that is near the real gap, or above it, gives other strengths, by resonance.", "A separate calculation of its harmonic spectrum, by frozen waves, found no imaginary mode at its own wavevectors."]}, "run_times": {"this_property": ["r²SCAN+rVV10 finite-difference Γ-point phonons with their ground state (16 atoms, 40 k-points): 2.0 min on 16 vCPUs (Intel Xeon).", "r²SCAN DFPT permittivity and Born charges with their ground state (16 atoms, 40 k-points, further k-points of its own for the field's response): 22 s on 16 vCPUs (AMD EPYC).", "r²SCAN DFPT Raman tensors and χ⁽²⁾ with their ground state (16 atoms, 24 k-points, further k-points of its own for the field's response): 2.0 min on 16 vCPUs (Intel Xeon).", "Together these used 70 vCPU-minutes."]}}